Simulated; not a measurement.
{"formula": "BiF3", "space_group": "P-3c1", "property": "large polarons", "method": {"name": "r²SCAN, by Fröhlich's model and Feynman's solution of it, from the band masses, the Born charges and the vibrations at Γ", "program": "dft", "known_error": "In our tests on six simple semiconductors and halides, the electrons' coupling lay within 20% of the value that follows from measurements in five (listed by Devreese, arXiv:cond-mat/0004497) and was half of it in CuCl (whose measured phonon we took from memory), and holes, edges of d or f bands and compounds of Pb, Bi or Po weren't tested."}, "notes": ["The values leave out spin–orbit coupling.", "The remaining notes are on the crystal's structure and ground state.", "Without spin–orbit coupling, the gap in r²SCAN of a compound of Pb, Bi or Po can be far wider than the real one, as it is in PbTe and Bi₂Te₃.", "With spin–orbit coupling a gap in r²SCAN is usually too narrow, so it needn't be nearer the real one than the gap without."], "caution": "Some of these results are doubtful; see the notes after them.", "values": {"electron_frohlich_coupling": null, "electron_polaron_binding_meV": null, "electron_polaron_mass_m_e": null, "hole_frohlich_coupling": null, "hole_polaron_binding_meV": null, "hole_polaron_mass_m_e": null, "mean_longitudinal_polar_phonon_meV": null}, "structure": {"cell": {"a": 7.042, "c": 7.173}, "sites": [["Bi", "6f", 0.3456, 0, 0.25], ["F", "2a", 0, 0, 0.25], ["F", "4d", "1/3", "2/3", 0.1811], ["F", "12g", 0.0644, 0.3749, 0.9203]], "relaxed_in": "r²SCAN", "starting_structure": "a calculated one from the Materials Cloud three-dimensional crystals database, as copied in the data set Massive Atomic Diversity"}, "ground_state": {"method": "r²SCAN", "program": "dft", "energy_above_hull_meV_per_atom": 11, "magnetic_order": "none"}, "notes_on_the_results": {"notes": ["A vibration at Γ is imaginary, at 81i cm⁻¹, so the crystal would distort. That vibration's kinetic energy is 80% F and 20% Bi. The model can't be solved with that vibration. ε∞, which doesn't depend on the vibrations, is 3.63.", "The remaining notes are on the crystal's structure and ground state.", "The crystal lies 11 meV per atom above another structure of this formula, in space group Pnma."]}, "run_times": {"this_property": ["r²SCAN DFPT Γ-point phonons, permittivity and Born charges with their ground state (24 atoms, 48 k-points, further k-points of its own for the field's response): 48 s on 16 vCPUs (AMD EPYC).", "r²SCAN single point with band energies, 2 runs (24 atoms, 48 k-points): 17 s (bands at 197 k-points) and 19 s (bands at 134 k-points) on 16 vCPUs (AMD EPYC).", "r²SCAN single point with band energies, 5 runs (24 atoms, 48 k-points): from 10 s (bands at 1 k-point) to 12 s (bands at 3 k-points) on 4 vCPUs (AMD EPYC), summing to 54 s.", "Together these used 26 vCPU-minutes."]}}